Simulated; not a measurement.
{"formula": "AgMg2GaTe4", "space_group": "I-42m", "property": "point defect", "of": {"defect": "N on Te's site"}, "method": {"name": "r²SCAN+rVV10 supercell at one k-point, searched from several starting structures in PBEsol, corrected for its size, and set against HSE06's band edges", "program": "VASP 6.6.1, with our DFT code for the band edges and the permittivity, and pydefect 0.10.1 for the correction", "known_error": "Twenty-four acceptors' levels were 0.26 eV from measured ones on average, and mostly too deep; formation energies were 0.5 eV off for Schottky and Frenkel pairs, nearly all in halides, and a like calculation of neutral oxygen vacancies was 0.8 eV off."}, "notes": ["Charges from +1 to −1 were calculated, in a supercell of 48 atoms whose images lie 11.9 Å apart. There, at one mean-value k-point, away from Γ, VASP relaxed ten defect structures with PBEsol, and then, with r²SCAN+rVV10, the best at each charge that the defect held. A relaxation stops, often at its first step in the second functional, once it is predicted to gain under 4 meV more in the first or 8 meV in the second, and that gain is counted. One that runs out of steps may have up to 50 meV left. The size correction (after Kumagai and Oba) uses a static permittivity of 8.9.", "N₂ is taken as no richer than at 1000 K and 1 bar, and all else is at 0 K.", "Only the nearest neighbours are listed, so longer bonds may be left out.", "The remaining notes are on the crystal's structure and ground state.", "r²SCAN+rVV10 puts Cu's and Ag's filled d levels too high, so such a compound's gap is typically 0.6 to 1.1 eV too narrow, and can close.", "With spin–orbit coupling a gap in r²SCAN+rVV10 is usually too narrow, so it needn't be nearer the real one than the gap without."], "caution": "Some of these results are doubtful; see the notes after them.", "structure": {"cell": {"a": 6.403, "c": 12.398}, "sites": [["Ag", "2a", 0, 0, 0], ["Mg", "4d", 0, 0.5, 0.25], ["Ga", "2b", 0, 0, 0.5], ["Te", "8i", 0.2383, 0.2383, 0.3792]], "relaxed_in": "r²SCAN+rVV10", "starting_structure": "a calculated one from the Alexandria database"}, "values": {"host_band_gap_eV": 2.18, "stable_charges": [0, -1], "further_charges_may_be_stable": true, "transition_levels": [{"charges": "0/-1", "above_valence_band_eV": null, "below_conduction_band_eV": null}], "formation_energy_with_fermi_level_at_valence_band_top_eV": {"0": null, "-1": 3.27}, "formation_energy_with_fermi_level_in_mid_gap_eV": 2.18, "growth_for_these_energies": {"favours_the_defect": "most", "chemical_potentials_from_elements_at_0_K_eV": {"N": -1.03, "Te": -0.37}, "in_equilibrium_with": ["the phases into which the crystal would decompose, in its place", "elemental Ag", "N₂ gas at 1000 K and 1 bar", "solid AgGaTe₂ from the Materials Project", "solid GaTe from the Materials Project"]}}, "ground_state": {"method": "r²SCAN+rVV10", "program": "our DFT code", "energy_above_hull_meV_per_atom": 15, "magnetic_order": "none"}, "notes_on_the_results": {"notes": ["Aligned by the mean electrostatic potential, HSE06's valence-band top lies 0.29 eV below r²SCAN+rVV10's, and its conduction-band bottom 0.16 eV above r²SCAN+rVV10's, whose gap is 1.73 eV with the supercell's settings. These values leave out spin–orbit coupling, which narrows the ground state's gap by 0.20 eV. Unless it is said below, a deep level stays put while those edges move, so its depth changes by that edge's shift.", "The level (0/−1) isn't settled: at a charge of 0, the search for a trapped hole found only one that has at most a quarter of its orbital on any one atom, and whose depth this method can't give. Such a carrier can still be a small polaron that one atom shares with its neighbours. By r²SCAN or r²SCAN+rVV10, with the self-interaction taken out, most that we examined had over two thirds of their orbital on seven atoms. It isn't known whether the defect can turn positive.", "At a charge of −1, it has 1 Ga at 1.90 Å, 2 Mg at 2.03 Å and 1 Ag at 2.30 Å, where Te had 1 Ga at 2.63 Å, 2 Mg at 2.78 Å and 1 Ag at 2.80 Å, and lies 0.3 Å off the site, and one Ag atom has moved 0.8 Å towards the defect's site.", "These energies put the crystal 15 meV per atom above its competing phases of other formulas, which is within the functional's error, so it is taken as level with them, which narrows the chemical potentials' range or fixes them.", "These further numbers aren't settled. At a charge of 0 the search for a trapped hole found one that is bound by 0.38 eV, but only 22% of it lies on its leading atom. The distortion that traps the hole costs 0.15 eV, so that its light would peak at 1.65 eV.", "These numbers aren't settled, and are only for information. With the Fermi level at the valence-band top, the formation energy came out at 3.19 eV or less at a charge of 0. A bound isn't a run's energy, but that of the next charge with a weakly bound carrier added.", "With the Fermi level at the valence-band top, the formation energy is 4.20 eV at a charge of +1. By these runs that charge is never stable, and in a larger cell the defect may not keep it."]}, "run_times": {"this_property": ["Our DFT code, r²SCAN single point, 2 runs (8 atoms): 10 s (36 k-points) and 12 s (147 k-points) on 4 vCPUs (AMD EPYC).", "Our DFT code, r²SCAN single point with band energies, 3 runs (8 atoms): from 8 s (36 k-points, bands at 3 k-points) to 14 s (36 k-points, bands at 39 k-points) on 4 vCPUs (AMD EPYC), summing to 35 s.", "Our DFT code, HSE06 single point with band energies (8 atoms, 75 k-points, bands at 2 k-points): 93 s on 16 vCPUs (AMD EPYC).", "Our DFT code, r²SCAN DFPT Γ-point phonons, permittivity and Born charges with their ground state (8 atoms, 75 k-points, 7×7×7 k-mesh for the density and further k-points of its own for the field's response): 78 s on 16 vCPUs (AMD EPYC).", "pydefect, finite-size charge corrections, 13 runs: 2 to 3 s each on 4 vCPUs, summing to 30 s.", "Its runs, timed or not, include those on the perfect crystal, and any on an element, but not those behind its hull of competing phases."]}}